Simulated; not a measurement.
{"formula": "Ba2Ge2Se5", "space_group": "Pnma", "property": "lattice thermal conductivity", "of": {"temperature_K": 300}, "method": {"name": "the phonons' Boltzmann equation with three-phonon, four-phonon and isotope scattering, and wave-like tunnelling between branches, on forces from r²SCAN+rVV10", "program": "The DFT code, phono3py 4.13 and FourPhonon 1.3, with our own scripts for the force constants", "known_error": "In our test of r²SCAN near 300 K on 44 crystals that are bonded in three dimensions, it lay typically 13% above single crystals' measured values and 50% above polycrystals', and one in ten was off by a factor of 2."}, "notes": ["The crystal is taken as perfectly ordered, and any mixing of its elements on one kind of site, as in a solid solution, would usually lower the conductivity, and greatly if their masses differ widely.", "The conductivity is a mean over directions, for the perfect lattice as it is at 0 K, whether or not that survives to this temperature.", "The force constants were fitted to the forces in 40 randomly displaced supercells, with Born charges found by perturbation theory with r²SCAN.", "The strongest bonds set the cubic forces' share, which says little of a loosely held atom.", "The carriers' medians are weighted by the heat that each mode carries, and that of the free path needn't be the product of the other two. These medians follow whichever modes still carry the heat, so more scattering can raise them.", "Branches are counted from the lowest at each wavevector.", "The phonons' mesh has 125 wavevectors, and a listed mode's share of the heat is that of all its equivalent wavevectors together. The modes nearest Γ also stand for the longer waves that the mesh misses, so their shares, and those of the lowest frequencies, depend on the mesh.", "Tunnelling between branches is in the conductivity, and is left out of the shares of the heat and of the medians.", "An element's sites are numbered in the order in which the structure lists them.", "Wavevectors q are in the reciprocal axes of the conventional cell.", "The remaining notes are on the crystal's structure and ground state.", "The gap in r²SCAN+rVV10 is typically 20 to 30% too narrow, by our tests."], "values": {"conductivity_W_per_m_K": 0.97, "conductivity_by_axis_W_per_m_K": {"a": 1.0, "b": 0.93, "c": 0.96}, "isotopically_pure_conductivity_W_per_m_K": 1.0, "conductivity_in_100_nm_grains_W_per_m_K": 0.75, "conductivity_by_axis_within_one_100_nm_grain_W_per_m_K": {"a": 0.78, "b": 0.73, "c": 0.74}, "frequency_below_which_heat_is_carried_in_100_nm_grains_cm-1": {"50%": 30, "90%": 73}, "percent_of_heat_by_the_lowest_three_branches_in_100_nm_grains": 62, "lattice_thermal_diffusivity_mm2_per_s": 0.72, "isochoric_heat_capacity_MJ_per_m3_K": 1.36, "heat_carriers": {"median_free_path_nm": 23, "median_speed_km_per_s": 1.6, "median_lifetime_ps": 12, "percent_of_heat_capacity_that_carries_half_the_heat": 0.72}, "frequency_below_which_heat_is_carried_cm-1": {"50%": 26, "90%": 64}, "percent_of_heat_by_frequency_cm-1": {"0 to 20": 33, "20 to 30": 28, "30 to 40": 18, "40 to 50": 6, "50 to 60": 4, "60 to 70": 3, "70 to 80": 2, "80 to 90": 2, "over 90": 4}, "percent_of_heat_by_branch": {"1": 29, "2": 17, "3": 25, "4": 5, "5": 4, "6": 2, "7 to 108": 19}, "modes_that_carry_the_most_heat": [{"branch": 3, "at": "q = (1/5, 0, 0)", "equivalent_wavevectors": 2, "frequency_cm-1": 18, "speed_km_per_s": 3.2, "lifetime_ps": 45, "percent_of_heat": 4.5}, {"branch": 3, "at": "q = (0, 0, 1/5)", "equivalent_wavevectors": 2, "frequency_cm-1": 20, "speed_km_per_s": 2.6, "lifetime_ps": 41, "percent_of_heat": 4.4}, {"branch": 3, "at": "q = (0, 1/5, 0)", "equivalent_wavevectors": 2, "frequency_cm-1": 22, "speed_km_per_s": 2.8, "lifetime_ps": 30, "percent_of_heat": 3.7}, {"branch": 1, "at": "q = (1/5, 1/5, 1/5)", "equivalent_wavevectors": 8, "frequency_cm-1": 16, "speed_km_per_s": 1.4, "lifetime_ps": 36, "percent_of_heat": 3.3}, {"branch": 3, "at": "q = (1/5, 0, 1/5)", "equivalent_wavevectors": 4, "frequency_cm-1": 26, "speed_km_per_s": 2.7, "lifetime_ps": 17, "percent_of_heat": 3.0}, {"branch": 1, "at": "q = (1/5, 0, 1/5)", "equivalent_wavevectors": 4, "frequency_cm-1": 15, "speed_km_per_s": 1.7, "lifetime_ps": 39, "percent_of_heat": 2.8}, {"branch": 1, "at": "q = (1/5, 1/5, 0)", "equivalent_wavevectors": 4, "frequency_cm-1": 17, "speed_km_per_s": 1.8, "lifetime_ps": 36, "percent_of_heat": 2.7}, {"branch": 3, "at": "q = (1/5, 1/5, 0)", "equivalent_wavevectors": 4, "frequency_cm-1": 27, "speed_km_per_s": 2.8, "lifetime_ps": 14, "percent_of_heat": 2.7}], "heat_capacity_weighted_anharmonic_linewidth_percent_of_frequency": 2.0, "cubic_forces_at_classical_thermal_displacements_percent_of_harmonic": 20, "four_phonon_percent_of_heat_carrying_phonons_scattering": 6, "tunnelling_percent_of_conductivity": 13}, "structure": {"cell": {"a": 12.621, "b": 9.147, "c": 9.167}, "sites": [["Ba", "8d", 0.1771, 0.0052, 0.1221], ["Ge", "4c", 0.4021, 0.25, 0.319], ["Ge", "4c", 0.464, 0.25, 0.9729], ["Se", "4c", 0.0058, 0.25, 0.9709], ["Se", "4c", 0.2216, 0.25, 0.387], ["Se", "4c", 0.2822, 0.25, 0.8807], ["Se", "8d", 0.059, 0.543, 0.6742]], "relaxed_in": "r²SCAN+rVV10", "starting_structure": "a calculated one from the Materials Project"}, "ground_state": {"method": "r²SCAN+rVV10", "program": "dft", "energy_above_hull_meV_per_atom": 0, "magnetic_order": "none"}, "notes_on_the_results": {"notes": ["The conductivity would be 6% higher without four-phonon scattering, and unchanged in the relaxation-time approximation.", "Our own correction for the longest sound waves, which phono3py's mesh samples poorly, gives 15% of the conductivity.", "The grains' walls are taken to scatter every phonon. The conductivity in grains includes 0.13 W/(m K) of tunnelling, which was calculated again with the walls' scattering added to the modes' widths. The values by axis within one grain include tunnelling.", "Tunnelling isn't calculated again for the mean values without four-phonon scattering and with one isotope of each element, but is held at 0.13 W/(m K).", "By the fitted force constants, the lowest optical mode at Γ is 32 cm⁻¹, with 50% of its kinetic energy on Se (29% on Se4 and 13% on Se3), 25% on Ba and 25% on Ge (22% on Ge2); and the lowest mode of the waves that double the cell, at q = (1/2, 0, 0), is 22 cm⁻¹, moving the atoms mostly along c, with 48% of its kinetic energy on Se (19% on Se4 and 10% on Se3), 33% on Ba and 19% on Ge (10% on Ge2). Under 40 cm⁻¹ the fit can be off by tens of cm⁻¹, and can hide a weak instability. A mode can be low because its atoms are heavy, so these shares needn't show which atom is held most loosely.", "A separate calculation of its harmonic spectrum, by frozen waves, found no imaginary mode at its own wavevectors."]}, "run_times": {"this_property": ["Drawing of randomly displaced supercells: 3 s on 4 vCPUs (AMD EPYC).", "r²SCAN+rVV10 single point, 44 runs: from 22 s (108 atoms, 2 k-points) to 5.2 min (180 atoms, 2×2×2 k-mesh) on 16 vCPUs, summing to 40 min.", "r²SCAN DFPT permittivity and Born charges with their ground state (36 atoms, 3×3×3 k-mesh, further k-points of its own for the field's response): 89 s on 16 vCPUs (AMD EPYC).", "phono3py and FourPhonon, phonon Boltzmann transport with three-phonon scattering and randomly sampled four-phonon processes, after a fit of force constants to given forces (36 atoms, 125 three-phonon q-points): 5.6 min on 16 vCPUs (AMD EPYC).", "Together these used 13 vCPU-hours."]}}